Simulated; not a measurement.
{"formula": "FrFe2Se3", "space_group": "Cmcm", "property": "band gap", "method": {"name": "HSE06, without phonons or spin–orbit coupling, but for the values that name the coupling", "program": "dft", "known_error": "In our tests on 44 magnetic insulators of 3d metals, HSE06 missed the measured gap, mostly an edge of absorption, by 0.7 eV on average, and was usually too wide."}, "notes": ["Whether the gap is direct is judged in the zone of the magnetic cell, which is twice as large as the crystal's primitive cell and folds its bands.", "HSE06 can open a false gap in a magnetic chalcogenide, pnictide or intermetallic compound of V, Cr, Fe, Co or Ni that is really a metal, or make a real gap far too wide: in one of our tests three times the measured one.", "That is with the moments along c, and is only an estimate, since a magnet's band edges may be other states in the two methods.", "The remaining notes are on the crystal's structure and ground state.", "Nearly all the compounds of Fr from which the hull is built are copies of like elements' compounds, so a missing competing phase is likelier than usual.", "r²SCAN+rVV10 can choose the wrong magnetic order, or give one to a crystal that really has none."], "values": {"band_gap_eV": 2.17, "gap_type": "indirect", "least_direct_gap_eV": 2.29, "band_gap_with_spin_orbit_eV": 2.16}, "structure": {"cell": {"a": 9.871, "b": 11.969, "c": 5.75}, "sites": [["Fr", "4c", 0, 0.1605, 0.25], ["Fe", "8e", 0.3638, 0, 0], ["Se", "4c", 0, 0.6213, 0.25], ["Se", "8g", 0.2343, 0.8885, 0.25]], "relaxed_in": "r²SCAN+rVV10", "starting_structure": "a guess, made by putting other elements into another crystal's structure, with its cell estimated from like compounds, by learned potentials and a fit to DFT's volumes"}, "ground_state": {"method": "r²SCAN+rVV10", "program": "dft", "energy_above_hull_meV_per_atom": 0, "band_gap_eV": 1.32, "band_gap_with_spin_orbit_eV": 1.31, "magnetic_order": "antiferromagnetic"}, "notes_on_the_results": {"notes": ["The gap with spin–orbit coupling is HSE06's, less the 0.01 eV that the coupling takes from the gap in r²SCAN+rVV10 on this structure."]}, "run_times": {"this_property": ["HSE06 single point with band energies (24 atoms, 9 k-points, bands at 3 k-points, spin-polarised): 68 s on 32 vCPUs (Intel Xeon)."]}}